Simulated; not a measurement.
{"material": "amorphous C₆₁N₂₂Si₁₇ at 3.055 g/cm³", "family": "covalent amorphous films", "design": {"base": "C", "second": "N", "second_percent": 22, "third": "Si", "third_percent": 17, "fourth": null, "fourth_percent": 0, "packing": 94}, "nominal_atomic_percent": {"C": 61.0, "N": 22.0, "Si": 17.0}, "method": "One cell of this glass, which learned potentials quenched from the melt and DFT then relaxed. One cell's values scatter about the glass's. Springs hindered gas molecules from forming while it was hot, and where there is Si they also hinder any O from bonding to C or H. The density is an input. So fast a quench leaves far more dangling bonds than a real film has, and the composition may really crystallise or unmix. VASP then calculated the cells in r²SCAN+rVV10 at one k-point, without spin. A cell counts as relaxed if no force is over 0.15 eV/Å. A learned potential proposes how the ions follow a strain or a field, and directions in which it slides are pinned. That can leave one cell's modulus a fifth too high. The moduli are Voigt's averages, an upper bound. Neighbours are counted within 0.4 Å of the sum of their covalent radii but not across four-membered rings, and their means are over the atoms other than hydrogen. The mean bond length averages each kind of bond's median, and leaves out bonds to hydrogen. The formation energy is from the elements' crystals and molecules, whose runs had their own cutoff and k-meshes, with no correction. The electrons' responses are plain r²SCAN's. The spectrum is of independent electrons on a finer mesh, with the empty bands raised by HSE06's shift. The index is at 633 nm, from ε∞ in a finite field, with that spectrum's dispersion. A defect's absorption can pull a cell's index below √ε∞.", "check_against_measurements": {"summary": "Against measurements on deposited films, at their measured densities, this method's mean error, and its root-mean-square error in a change, were: Young's modulus 15% high and 31% (9 cases, and 4 with no value); index 31% high and 76% (10 cases, and 7 with no value); dielectric constant κ 4% low and 23% (13 cases, and 1 with no value). Over amorphous materials of all sorts, they were 1% high and 2% for 50 bond lengths, and 1% high and 13% for 53 coordination numbers. The index did no better than predicting no change. No formation energy or thermal conductivity was compared.", "properties": {"Young's modulus": {"bar": "missed, with an error in a change of 31%, against a bar of 22% and 143% for predicting no change", "least_change_taken_as_resolved": "37%"}, "dielectric constant κ": {"bar": "missed, with an error in a change of 23%, against a bar of 15% and 40% for predicting no change", "least_change_taken_as_resolved": "27%"}, "mean bond length": {"bar": "missed, with an error in a change of 2.7% among films, against a bar of 2% and 22% for predicting no change", "least_change_taken_as_resolved": "4%"}, "mean coordination number": {"bar": "missed, with an error in a change of 13% (15% among films), against a bar of 10% and 69% for predicting no change", "least_change_taken_as_resolved": "17%"}}, "failed": {"refractive index": "an error in a change of 76%, against a bar of 3.5% and 18% for predicting no change"}}, "caution": "Some of these results are doubtful; see the notes after them.", "atoms_in_the_cell": {"C": 61, "N": 22, "Si": 17}, "density_g_per_cm3": 3.055, "youngs_modulus_gpa": 398.644, "mean_coordination": 3.5, "mean_bond_length_angstrom": 1.601, "formation_energy_ev_per_atom": 0.089, "pressure_gpa": 4.851, "bulk_modulus_gpa": 245.717, "shear_modulus_gpa": 162.102, "failures": [], "structure_from_the_learned_potential": {"cubic_cell_side_angstrom": 9.38, "positions_angstrom": {"C": [[4.343, 6.733, 4.119], [6.789, 5.473, 8.202], [4.019, 8.963, 1.925], [0.438, 7.417, 7.016], [9.005, 6.39, 2.649], [5.139, 3.559, 8.619], [6.769, 6.413, 1.808], [3.952, 6.373, 5.48], [3.09, 7.391, 0.556], [0.337, 6.641, 8.949], [1.469, 5.268, 1.577], [5.079, 6.3, 6.305], [1.118, 5.05, 7.436], [4.335, 1.471, 0.133], [1.982, 6.647, 3.595], [4.486, 9.371, 0.488], [8.62, 4.841, 0.825], [1.176, 4.197, 8.756], [1.049, 6.209, 2.639], [5.756, 6.733, 4.163], [6.834, 7.147, 3.233], [3.461, 7.751, 1.926], [8.836, 8.611, 7.064], [5.633, 5.439, 1.659], [8.588, 7.075, 5.049], [7.845, 8.201, 5.978], [3.619, 5.662, 8.197], [3.891, 4.165, 8.474], [6.92, 0.026, 8.812], [2.684, 3.665, 9.223], [5.004, 6.14, 0.63], [7.856, 5.661, 7.097], [8.116, 5.835, 1.644], [2.861, 4.918, 1.157], [5.053, 4.408, 2.332], [7.221, 3.414, 7.431], [1.519, 7.301, 8.12], [2.692, 6.417, 5.971], [6.632, 1.438, 8.59], [2.962, 2.036, 9.264], [5.41, 2.148, 9.034], [2.334, 6.076, 7.42], [3.638, 4.413, 2.279], [1.691, 6.7, 5.019], [8.102, 8.655, 8.41], [8.236, 6.834, 3.679], [5.885, 6.446, 8.781], [4.793, 6.641, 7.703], [6.158, 6.494, 5.49], [6.332, 4.215, 8.194], [0.529, 7.063, 5.583], [0.603, 5.252, 0.379], [7.469, 6.728, 6.029], [6.072, 7.312, 0.61], [7.847, 4.183, 6.472], [3.535, 6.02, 0.287], [3.308, 6.971, 3.179], [9.272, 6.064, 7.603], [3.738, 8.402, 8.932], [6.004, 8.837, 0.536], [2.254, 8.307, 9.026]], "N": [[7.517, 2.135, 7.836], [0.433, 3.884, 4.631], [7.98, 1.042, 1.79], [0.519, 2.288, 6.922], [5.063, 2.99, 4.776], [4.612, 1.328, 6.915], [2.798, 1.45, 3.813], [7.021, 8.635, 3.285], [7.536, 3.427, 3.302], [0.296, 1.124, 9.212], [7.279, 1.6, 5.221], [1.162, 9.365, 1.932], [8.265, 3.541, 0.569], [0.201, 0.509, 4.591], [0.67, 2.536, 2.454], [8.741, 7.853, 0.043], [2.326, 0.386, 6.639], [2.906, 4.01, 3.332], [4.845, 0.005, 4.911], [5.48, 1.543, 2.693], [2.765, 3.239, 6.102], [4.324, 8.021, 7.695]], "Si": [[4.215, 0.58, 3.409], [9.24, 2.643, 8.545], [0.647, 0.654, 6.309], [1.199, 1.063, 3.269], [3.023, 1.909, 7.207], [1.128, 3.706, 6.174], [9.079, 9.378, 0.999], [7.844, 0.071, 4.641], [1.81, 0.637, 0.378], [6.508, 0.335, 2.093], [3.383, 2.926, 4.581], [8.408, 2.653, 2.024], [1.193, 4.011, 3.084], [8.174, 3.239, 4.917], [5.866, 3.114, 3.27], [3.962, 9.158, 6.406], [5.589, 1.533, 5.546]]}}, "structure_relaxed_by_dft": {"cubic_cell_side_angstrom": 9.38, "positions_angstrom": {"C": [[4.359, 6.724, 4.112], [6.779, 5.452, 8.157], [4.068, 8.956, 1.923], [0.428, 7.42, 7.022], [9.014, 6.385, 2.654], [5.125, 3.548, 8.587], [6.769, 6.409, 1.806], [3.962, 6.361, 5.474], [3.087, 7.406, 0.553], [0.34, 6.65, 8.969], [1.467, 5.253, 1.58], [5.091, 6.25, 6.31], [1.125, 5.083, 7.448], [4.341, 1.479, 0.132], [1.989, 6.674, 3.588], [4.498, 9.369, 0.487], [8.618, 4.847, 0.814], [1.178, 4.223, 8.766], [1.061, 6.212, 2.65], [5.763, 6.699, 4.157], [6.836, 7.13, 3.238], [3.468, 7.752, 1.934], [8.83, 8.604, 7.076], [5.63, 5.435, 1.655], [8.581, 7.049, 5.055], [7.834, 8.18, 5.996], [3.616, 5.674, 8.189], [3.879, 4.166, 8.449], [6.924, 0.035, 8.814], [2.693, 3.697, 9.264], [4.999, 6.145, 0.626], [7.893, 5.65, 7.11], [8.117, 5.841, 1.647], [2.853, 4.901, 1.123], [5.057, 4.393, 2.308], [7.255, 3.396, 7.439], [1.524, 7.309, 8.128], [2.707, 6.471, 5.972], [6.642, 1.431, 8.578], [2.976, 2.049, 9.316], [5.41, 2.153, 9.011], [2.335, 6.108, 7.422], [3.639, 4.402, 2.249], [1.703, 6.758, 5.011], [8.109, 8.66, 8.408], [8.231, 6.8, 3.687], [5.898, 6.428, 8.776], [4.791, 6.635, 7.701], [6.17, 6.442, 5.496], [6.306, 4.187, 8.107], [0.526, 7.074, 5.585], [0.601, 5.269, 0.384], [7.482, 6.701, 6.04], [6.072, 7.304, 0.599], [7.998, 4.172, 6.52], [3.536, 6.025, 0.285], [3.327, 6.966, 3.163], [9.28, 6.086, 7.623], [3.74, 8.408, 8.94], [6.004, 8.834, 0.523], [2.25, 8.314, 9.034]], "N": [[7.542, 2.123, 7.831], [0.407, 3.895, 4.596], [7.953, 1.041, 1.806], [0.652, 2.246, 6.995], [5.056, 3.001, 4.782], [4.537, 1.385, 6.9], [2.793, 1.437, 3.823], [7.032, 8.617, 3.288], [7.513, 3.427, 3.288], [0.311, 1.135, 9.249], [7.275, 1.61, 5.223], [1.159, 9.354, 1.951], [8.249, 3.551, 0.551], [0.194, 0.497, 4.612], [0.648, 2.517, 2.462], [8.762, 7.885, 0.05], [2.324, 0.353, 6.608], [2.913, 3.988, 3.297], [4.862, 0.015, 4.93], [5.465, 1.544, 2.697], [2.698, 3.279, 6.055], [4.338, 8.026, 7.699]], "Si": [[4.217, 0.563, 3.423], [9.278, 2.638, 8.572], [0.657, 0.624, 6.32], [1.188, 1.051, 3.283], [2.907, 1.946, 7.178], [1.037, 3.743, 6.177], [9.069, 0.014, 1.018], [7.829, 0.069, 4.65], [1.825, 0.64, 0.416], [6.482, 0.315, 2.106], [3.375, 2.935, 4.582], [8.391, 2.651, 2.012], [1.187, 4.006, 3.053], [8.148, 3.287, 4.896], [5.846, 3.103, 3.271], [3.965, 9.182, 6.422], [5.572, 1.557, 5.572]]}}, "notes_on_the_results": {"known_limit": "A later test found that the cells of amorphous C₆₁N₂₂Si₁₇ at 3.055 g/cm³ (a packing of 94) have partly unmixed. On average, C is 88% of the atoms in a cell's richer half and 31% in the other, where a random mix would give about 69% and 53%. The means over the cells may therefore depend on their size, and needn't be a uniform film's. "}, "run_times": ["melt and quenches on learned NEPs in LAMMPS, and an anneal on PET-MAD-S 1.6, 6 runs (100 atoms): 5,034 to 5,459 s each on 4 vCPUs (AMD EPYC).", "r²SCAN+rVV10 relaxation in VASP, 4 runs (100 atoms): 281 to 449 s each on 16 vCPUs (AMD EPYC, Intel Xeon).", "r²SCAN response to a field in VASP, 2 runs (100 atoms): 1,363 to 1,969 s each on 16 vCPUs (AMD EPYC).", "r²SCAN+rVV10 force constants in VASP (100 atoms): 481 s on 16 vCPUs (AMD EPYC).", "r²SCAN+rVV10 elastic constants in VASP, 4 runs (100 atoms): 570 to 691 s each on 16 vCPUs (AMD EPYC).", "HSE06 levels in VASP, 2 runs (100 atoms): 55 to 97 s each on 16 vCPUs (AMD EPYC, Intel Xeon).", "r²SCAN optical spectrum in VASP, 2 runs (100 atoms): 278 to 356 s each on 16 vCPUs (AMD EPYC).", "r²SCAN+rVV10 force constants in VASP, with no result: 358 s on 16 vCPUs (AMD EPYC)."]}